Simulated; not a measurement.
{"material": "amorphous SiO₂/largely crystalline HfO₂ with an oxide layer of 75% Lu and 25% Nb", "family": "dipole layers between amorphous silica and largely crystalline hafnia", "design": {"dopant": "Lu", "codopant": "Nb", "share": 25}, "added_cations_1e14_per_cm2": {"Lu": 5.44, "Nb": 1.81}, "method": "Learned potentials made this structure. NEP89 quenched the two films, and PET-MAD relaxed them, and then, with every mass set to 25 u, melted the middle of the stack at 5000 K, held it at 3200 K for 4.5 ps, cooled it to 1400 K in 9 ps and then to 100 K, and relaxed it. r²SCAN at 500 eV (PAW, Γ point, dipole correction) then relaxed it for up to 12 steps, towards 0.12 eV/Å. Atoms tagged 0 stayed where the potentials put them, and those tagged 2 moved as one body. The undoped stacks' and crystalline oxides' values were calculated beforehand in the DFT code, with the same PAW files. A threshold shift is the vacuum step of a blank, which is the same stack with a layer of HfO₂, less this stack's.", "check_against_measurements": "This method missed its check: for six elements, differences between mean shifts were 0.32 V off, where 0.25 was allowed and predicting no change gives 0.44. That supports a large change's direction, and not its size. The other quantities are unchecked. No measured shift was compared for Lu. No measured shift was compared for Nb.", "limits": "There is no silicon channel, gate metal or fixed charge, and the layer was put at the interface by hand. The potentials have no explicit long-range electrostatics. PET-MAD's energies favour large dipoles more than r²SCAN's do, so it probably exaggerates differences between layers. The slab's free faces can set its gap. The melt's height is fixed by an assumed volume for each oxide, which the added thickness mostly repeats.", "note": "This is one small glass. Its step scatters from glass to glass by 0.6 to 1.2 V, depending on the layer, so only the mean of many is a prediction. A state's shares are as the DFT code divides it among the atoms, and another division would give other shares.", "zero_of_the_shifts": "The blank only adds HfO₂ to HfO₂, which should shift nothing, yet its vacuum step lies 0.26 ± 0.05 V from that of the stack with no layer, for an unknown cause. So the zero of these shifts is unsure by about that much, and those from the blank were mostly more negative than the measured ones. This layer's mean shift is negative from the blank and positive from the stack with no layer, so the calculation doesn't show which way it moves a threshold.", "threshold_shift_of_all_cells_V": {"mean": -0.088, "standard_error": 0.078, "cells": 126, "mean_from_the_stack_with_no_layer": 0.186}, "r2SCAN": {"vacuum_step_hafnia_less_silica_eV": -2.639, "slab_gap_eV": 3.394, "highest_filled_state_shares": {"Si": 0.03, "O": 0.94, "Hf": 0.0, "Lu": 0.02, "Nb": 0.01}, "lowest_empty_state_shares": {"Si": 0.0, "O": 0.41, "Hf": 0.56, "Lu": 0.0, "Nb": 0.02}, "threshold_shift_V": 1.677, "largest_force_left_eV_per_angstrom": 0.075, "dopants": {"Lu": {"effective_coordination_number": 5.29, "oxygen_bond_angstrom": 2.21, "share_of_its_oxygens_on_Si": 0.35, "share_of_its_oxygens_on_Hf": 0.54}, "Nb": {"effective_coordination_number": 4.34, "oxygen_bond_angstrom": 1.902, "share_of_its_oxygens_on_Si": 0.4, "share_of_its_oxygens_on_Hf": 0.3}}, "Si_O_Si_bridges": 41, "oxygens_on_one_Si": 14, "O_O_bonds": 0}, "structure_from_the_learned_potentials": {"cell_angstrom": [10.5, 10.5, 29.0], "elements": "Si O Si O O Si Si O Si O O O O Si O Si O O O O Si O Si O O Si Si Si O O O O Si O O Si O O O Si O O O Si O Si O O O O O O O Si Si O O O O O O O Si Si Si O Si O O Si O O Hf Hf Hf Hf Hf O O O Hf Hf O Hf Hf O O O O O O Hf O O O O O O Hf Hf O Hf O O O O O O Hf O O O Hf O Hf O Hf Hf O O O O O Hf O Hf O O O O O Hf Hf O Hf Hf O O O O O O O O Lu Lu O Nb O O O O Lu O O Lu O O O Lu Nb O O O O Lu", "tags": "1111001010010000000001011110000101010010101000101011001100011111111100112221222221112211211212121111121211121212221211212212121212211221211121221111111111111111111111", "positions_angstrom": [[7.933, 5.202, 8.544], [3.215, 8.244, 14.226], [0.763, 1.849, 10.981], [2.705, 6.918, 10.576], [0.617, 8.298, 5.531], [5.634, 7.336, 8.212], [3.83, 2.328, 11.025], [6.863, 6.361, 8.661], [9.351, 10.211, 10.93], [8.092, 10.269, 7.607], [0.619, 5.64, 5.667], [4.842, 7.998, 9.434], [3.835, 1.949, 5.041], [0.667, 4.243, 6.497], [4.625, 6.351, 7.386], [8.202, 0.136, 6.013], [4.425, 3.103, 7.282], [7.179, 9.641, 5.201], [0.771, 4.534, 8.095], [8.822, 2.155, 8.242], [4.677, 1.736, 8.121], [4.196, 3.79, 11.503], [8.435, 2.931, 6.875], [2.523, 9.372, 9.669], [2.67, 10.239, 15.609], [1.294, 6.74, 11.343], [2.081, 9.531, 14.275], [1.352, 7.004, 6.127], [7.817, 1.752, 5.89], [5.42, 7.312, 5.039], [9.778, 3.491, 6.175], [10.296, 9.4, 9.891], [3.579, 0.453, 5.684], [10.358, 4.031, 16.687], [2.006, 3.444, 6.064], [3.542, 8.282, 10.327], [9.753, 10.49, 5.532], [1.272, 7.04, 7.76], [9.162, 6.479, 13.089], [5.799, 8.831, 5.606], [4.195, 8.652, 11.764], [2.869, 7.014, 5.578], [4.631, 1.142, 11.807], [7.788, 0.97, 8.656], [6.238, 1.427, 8.445], [0.658, 9.84, 6.029], [9.24, 6.044, 7.968], [2.009, 0.063, 5.474], [8.233, 4.657, 10.005], [0.725, 9.852, 7.638], [8.144, 0.486, 10.15], [7.273, 4.889, 15.226], [3.978, 0.544, 7.262], [3.627, 3.347, 5.886], [4.58, 8.438, 13.301], [1.121, 1.132, 9.549], [5.976, 8.555, 7.199], [4.214, 4.76, 5.288], [7.401, 4.099, 7.398], [1.273, 5.426, 12.276], [5.594, 7.3, 13.723], [3.878, 1.939, 9.484], [0.321, 2.983, 15.494], [0.251, 6.012, 8.523], [4.052, 0.736, 13.256], [0.211, 6.228, 10.142], [1.108, 10.046, 9.181], [0.712, 8.014, 12.062], [4.566, 9.791, 5.123], [4.319, 6.324, 5.783], [10.46, 3.194, 11.066], [2.25, 2.22, 11.619], [6.834, 4.356, 22.429], [9.421, 2.603, 23.527], [4.171, 9.605, 23.52], [7.923, 3.189, 15.917], [9.423, 9.602, 23.525], [8.274, 0.856, 23.953], [5.425, 6.104, 21.944], [2.703, 6.105, 22.14], [1.587, 4.356, 22.431], [3.028, 6.128, 19.941], [10.258, 2.198, 18.789], [8.72, 2.767, 19.912], [9.42, 6.102, 23.527], [5.465, 4.359, 23.904], [4.406, 4.64, 19.763], [5.116, 7.296, 16.567], [0.214, 7.858, 23.893], [7.651, 3.018, 18.1], [2.803, 0.872, 20.347], [1.587, 7.856, 22.424], [5.124, 9.996, 13.763], [8.273, 4.356, 23.955], [2.55, 3.067, 18.002], [0.214, 4.351, 23.901], [5.151, 2.347, 18.828], [2.092, 7.611, 16.712], [5.554, 5.871, 15.22], [1.038, 8.168, 18.302], [7.88, 0.905, 20.204], [6.836, 7.851, 22.425], [1.57, 6.017, 18.57], [2.7, 2.608, 22.144], [5.362, 9.972, 19.316], [7.159, 6.053, 18.429], [0.643, 1.541, 16.246], [0.176, 2.598, 21.945], [0.805, 4.083, 18.46], [7.955, 6.102, 22.133], [9.752, 7.58, 19.372], [5.421, 2.614, 21.944], [6.837, 0.856, 22.426], [2.7, 9.606, 22.132], [8.848, 9.426, 20.03], [5.463, 0.857, 23.892], [3.425, 2.7, 19.801], [3.64, 9.506, 20.057], [8.274, 7.849, 23.953], [9.73, 4.591, 19.661], [7.95, 2.607, 22.139], [3.024, 7.859, 23.95], [4.375, 7.514, 19.427], [4.171, 2.607, 23.53], [7.916, 9.498, 18.346], [1.585, 0.855, 22.426], [0.003, 9.252, 16.873], [3.024, 0.854, 23.951], [1.99, 7.954, 20.336], [0.173, 9.607, 21.94], [5.465, 7.856, 23.896], [3.612, 8.777, 16.562], [6.001, 4.287, 18.601], [3.023, 4.359, 23.961], [4.172, 6.106, 23.529], [8.448, 6.148, 19.937], [5.423, 9.601, 21.937], [7.352, 7.887, 20.389], [5.658, 9.863, 16.731], [7.273, 4.297, 20.368], [0.18, 6.101, 21.946], [8.456, 0.884, 16.669], [0.214, 0.851, 23.899], [7.947, 9.603, 22.143], [2.753, 4.117, 12.993], [3.661, 3.153, 15.922], [3.962, 2.006, 14.2], [10.122, 0.443, 17.397], [1.955, 4.192, 20.34], [8.661, 9.204, 11.97], [8.314, 8.874, 14.63], [2.725, 9.478, 18.286], [9.514, 4.896, 11.578], [6.508, 1.966, 15.482], [0.04, 10.112, 19.185], [6.908, 10.364, 15.143], [2.605, 10.485, 13.07], [0.557, 9.112, 14.304], [10.342, 0.723, 11.746], [6.565, 0.797, 18.177], [9.543, 8.234, 13.371], [5.174, 4.424, 16.835], [9.453, 2.858, 14.636], [1.701, 3.442, 14.83], [4.009, 4.839, 14.555], [6.207, 8.101, 18.345]]}, "structure_after_r2SCAN": {"cell_angstrom": [10.5, 10.5, 29.0], "elements": "Si O Si O O Si Si O Si O O O O Si O Si O O O O Si O Si O O Si Si Si O O O O Si O O Si O O O Si O O O Si O Si O O O O O O O Si Si O O O O O O O Si Si Si O Si O O Si O O Hf Hf Hf Hf Hf O O O Hf Hf O Hf Hf O O O O O O Hf O O O O O O Hf Hf O Hf O O O O O O Hf O O O Hf O Hf O Hf Hf O O O O O Hf O Hf O O O O O Hf Hf O Hf Hf O O O O O O O O Lu Lu O Nb O O O O Lu O O Lu O O O Lu Nb O O O O Lu", "tags": "1111001010010000000001011110000101010010101000101011001100011111111100112221222221112211211212121111121211121212221211212212121212211221211121221111111111111111111111", "positions_angstrom": [[7.933, 5.206, 8.518], [3.009, 7.963, 14.302], [0.686, 1.655, 11.058], [2.645, 6.789, 10.528], [0.617, 8.298, 5.531], [5.634, 7.336, 8.212], [3.784, 2.124, 11.105], [6.863, 6.361, 8.661], [9.295, 10.042, 10.897], [8.092, 10.269, 7.607], [0.619, 5.64, 5.667], [4.82, 7.963, 9.454], [3.835, 1.949, 5.041], [0.667, 4.243, 6.497], [4.625, 6.351, 7.386], [8.202, 0.136, 6.013], [4.425, 3.103, 7.282], [7.179, 9.641, 5.201], [0.771, 4.534, 8.095], [8.822, 2.155, 8.242], [4.677, 1.736, 8.121], [4.123, 3.532, 11.746], [8.435, 2.931, 6.875], [2.488, 9.282, 9.731], [2.495, 9.903, 15.745], [1.272, 6.602, 11.358], [1.913, 9.279, 14.36], [1.352, 7.004, 6.127], [7.817, 1.752, 5.89], [5.42, 7.312, 5.039], [9.778, 3.491, 6.175], [10.265, 9.253, 9.861], [3.579, 0.453, 5.684], [10.122, 3.576, 16.856], [2.006, 3.444, 6.064], [3.501, 8.151, 10.349], [9.753, 10.49, 5.532], [1.272, 7.04, 7.76], [9.081, 6.296, 13.121], [5.799, 8.831, 5.606], [4.101, 8.366, 11.854], [2.869, 7.014, 5.578], [4.502, 0.846, 11.845], [7.788, 0.97, 8.656], [6.238, 1.427, 8.445], [0.658, 9.84, 6.029], [9.239, 6.053, 7.961], [2.009, 0.063, 5.474], [8.234, 4.605, 9.958], [0.725, 9.852, 7.638], [8.147, 0.424, 10.138], [7.001, 4.455, 15.465], [3.978, 0.544, 7.262], [3.627, 3.347, 5.886], [4.403, 8.117, 13.405], [1.043, 1.025, 9.596], [5.976, 8.555, 7.199], [4.214, 4.76, 5.288], [7.401, 4.099, 7.398], [1.264, 5.274, 12.275], [5.343, 6.944, 13.927], [3.912, 1.904, 9.53], [0.08, 2.525, 15.65], [0.248, 6.008, 8.52], [3.925, 0.432, 13.295], [0.187, 6.134, 10.15], [1.078, 9.944, 9.194], [0.668, 7.845, 12.122], [4.566, 9.791, 5.123], [4.319, 6.324, 5.783], [10.399, 3.005, 11.253], [2.188, 1.98, 11.676], [6.656, 3.9, 22.622], [9.244, 2.147, 23.721], [3.994, 9.15, 23.714], [7.691, 2.773, 16.153], [9.246, 9.147, 23.718], [8.097, 0.401, 24.146], [5.247, 5.648, 22.138], [2.526, 5.649, 22.334], [1.41, 3.9, 22.625], [2.781, 5.679, 20.122], [10.011, 1.746, 18.972], [8.474, 2.319, 20.08], [9.243, 5.646, 23.72], [5.288, 3.903, 24.097], [4.167, 4.184, 19.995], [4.825, 6.855, 16.765], [0.037, 7.402, 24.087], [7.415, 2.609, 18.301], [2.557, 0.42, 20.536], [1.41, 7.401, 22.617], [4.959, 9.678, 13.851], [8.096, 3.9, 24.149], [2.303, 2.616, 18.182], [0.037, 3.896, 24.095], [4.908, 1.916, 19.005], [1.842, 7.193, 16.831], [5.289, 5.466, 15.408], [0.798, 7.714, 18.439], [7.639, 0.457, 20.391], [6.659, 7.395, 22.619], [1.346, 5.563, 18.73], [2.523, 2.152, 22.337], [5.098, 9.544, 19.455], [6.91, 5.613, 18.611], [0.422, 1.102, 16.426], [-0.001, 2.142, 22.139], [0.565, 3.634, 18.633], [7.778, 5.646, 22.327], [9.517, 7.119, 19.529], [5.244, 2.158, 22.138], [6.66, 0.4, 22.619], [2.523, 9.151, 22.326], [8.612, 8.977, 20.188], [5.286, 0.402, 24.086], [3.182, 2.252, 19.959], [3.399, 9.053, 20.216], [8.097, 7.393, 24.146], [9.496, 4.141, 19.846], [7.772, 2.152, 22.332], [2.847, 7.404, 24.144], [4.156, 7.057, 19.658], [3.994, 2.152, 23.724], [7.676, 9.063, 18.524], [1.408, 0.4, 22.62], [-0.261, 8.794, 17.032], [2.846, 0.398, 24.145], [1.76, 7.494, 20.523], [-0.004, 9.151, 22.133], [5.287, 7.4, 24.09], [3.356, 8.368, 16.674], [5.737, 3.861, 18.795], [2.846, 3.903, 24.154], [3.995, 5.651, 23.723], [8.207, 5.701, 20.107], [5.246, 9.146, 22.131], [7.136, 7.437, 20.579], [5.453, 9.371, 16.869], [7.038, 3.857, 20.562], [0.002, 5.645, 22.14], [8.236, 0.458, 16.854], [0.037, 0.395, 24.093], [7.77, 9.147, 22.337], [2.525, 3.8, 13.105], [3.467, 2.707, 16.048], [3.868, 1.678, 14.272], [9.9, -0.005, 17.564], [1.716, 3.74, 20.525], [8.592, 8.986, 11.884], [8.145, 8.673, 14.569], [2.497, 9.009, 18.442], [9.48, 4.785, 11.56], [6.177, 1.551, 15.948], [-0.183, 9.648, 19.354], [6.679, 9.992, 15.28], [2.459, 10.223, 13.161], [0.376, 8.912, 14.392], [10.282, 0.499, 11.788], [6.306, 0.386, 18.286], [9.43, 8.066, 13.343], [4.872, 4.055, 17.059], [9.175, 2.375, 14.852], [1.448, 2.988, 14.949], [3.758, 4.442, 14.746], [5.95, 7.672, 18.51]]}, "run_times": ["melt and quench of 2 cells with the learned potential PET-MAD, 64 runs (166 atoms): 3,004 to 6,030 s each on 4 vCPUs (AMD EPYC).", "r²SCAN relaxation, 127 runs (166 atoms): 113 to 1,209 s each on 16 vCPUs (AMD EPYC, Intel Xeon).", "HSE06 single point, 4 runs (166 atoms): 428 to 587 s each on 16 vCPUs (AMD EPYC)."]}